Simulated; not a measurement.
{"formula": "Ba6Pt2AuBr3", "space_group": "C2/m", "property": "band gap", "method": {"name": "HSE06, without phonons or spin–orbit coupling", "program": "dft", "known_error": "In our tests HSE06 closed several narrow gaps, of up to 0.3 eV, and an optical one of 0.75 eV. A zero can also be false where the real crystal has a lower symmetry."}, "notes": ["The calculation keeps the crystal's symmetry, so it could miss a gap that needs orbitals or charges to order, or atoms to pair."], "values": {"band_gap_eV": 0.0, "band_gap_with_spin_orbit_eV": null}, "structure": {"cell": {"a": 7.796, "b": 13.518, "c": 8.621, "beta": 107.63}, "sites": [["Ba", "4i", 0.2729, 0, 0.7832], ["Ba", "8j", 0.2453, 0.1727, 0.2171], ["Pt", "4g", 0, 0.3332, 0], ["Au", "2a", 0, 0, 0], ["Br", "2d", 0, 0.5, 0.5], ["Br", "4h", 0, 0.1648, 0.5]], "relaxed_in": "r²SCAN+rVV10", "starting_structure": "a calculated one from the Alexandria database"}, "ground_state": {"method": "r²SCAN+rVV10", "program": "dft", "energy_above_hull_meV_per_atom": 2, "band_gap_eV": 0.0, "band_gap_with_spin_orbit_eV": 0.0, "magnetic_order": "none"}, "notes_on_the_results": {"notes": ["HSE06 with spin–orbit coupling wasn't run, since so plain a metal would have no gap with it either."]}, "run_times": {"this_property": ["HSE06 single point with band energies (12 atoms, 36 k-points, bands at 13 k-points): 31 s on 32 vCPUs (Intel Xeon).", "HSE06 single point (12 atoms, 36 k-points): 26 s on 32 vCPUs (Intel Xeon).", "Together these used 30 vCPU-minutes."]}}